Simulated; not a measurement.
{"formula": "Ca2Pd4Ge3", "space_group": "Cmce", "property": "orbital make-up of the electronic states", "method": {"name": "r²SCAN, with Löwdin's projections of the states", "program": "our DFT code", "known_error": "In our tests on 61 crystals, our DFT code and VASP agreed within 0.05 eV on a centre and 1 point on a share nine times in ten, but another choice of orbitals often changes a share by 10 to 60% of itself, and typically moves a centre by 0.1 eV, or by 0.3 for an early metal's d and 0.7 for a metal's p."}, "notes": ["Our DFT code projects the states on free atoms' orbitals, made orthogonal by Löwdin's method, and our own script averages over energy, so counts and shares are approximate.", "A shell's centre is the mean energy of the middle 80% of its filled states, over all its element's atoms, and its marks are the means around their 10% and 90% points. Its count includes its share of the bonds, so a formally empty shell has one too.", "Energies are from the Fermi level, and states are counted down to −12 eV, or −17 for Ge 4s and Ge 4p. A shell may have gaps between its marks, so its centre is a mean and needn't be a level. Weight in a distant band can pull a mark far out, and the centre too.", "Densities of states are of both spins, and are converged to about 5%, except beside narrow peaks and in dips. Those at the Fermi level are averaged over about 0.1 eV, so beside a steep edge they take in its tail.", "The rest of the states lies in shells that aren't named, such as most elements' outer s, or in no orbital, as between the atoms. Most metals' empty p shells aren't projected on, so their neighbours' counts and shares take in part of that weight.", "The empty d shell of Ca is projected on for the shares, and not for the counts.", "The d shell of Ca is wide enough to take in part of the neighbours' states, so its weight at the Fermi level can be too high."], "values": {"filled_shells": {"Pd 4d": {"electrons_per_atom": 9.4, "centre_eV": -3.51, "lower_mark_eV": -5.0, "upper_mark_eV": -2.0}, "Ge 4s": {"electrons_per_atom": 1.5, "centre_eV": -8.85, "lower_mark_eV": -10.8, "upper_mark_eV": -2.3}, "Ge 4p": {"electrons_per_atom": 3.1, "centre_eV": -3.4, "lower_mark_eV": -6.0, "upper_mark_eV": -0.6}}, "states_at_the_fermi_level_per_eV_per_atom": 0.42, "mean_states_per_eV_per_atom_in_ranges_from_the_fermi_level": {"−1.5 to 0 eV": 0.4, "−0.3 to 0 eV": 0.42, "0 to 0.3 eV": 0.4, "0 to 1.5 eV": 0.39}, "shares_at_the_fermi_level_percent": {"Ge 4p": 41, "Pd 4d": 28, "Ca 3d": 15, "Ge 4s": 5, "the rest": 11}, "states_at_the_fermi_level_per_eV_per_atom_of_its_element": {"Ca 3d": 0.29, "Pd 4d": 0.27, "Ge 4s": 0.064, "Ge 4p": 0.52}}, "structure": {"cell": {"a": 5.694, "b": 15.198, "c": 7.478}, "sites": [["Ca", "8f", 0, 0.1037, 0.4078], ["Pd", "8e", 0.25, 0.4309, 0.25], ["Pd", "8f", 0, 0.1789, 0.0139], ["Ge", "4a", 0, 0, 0], ["Ge", "8e", 0.25, 0.2633, 0.25]], "relaxed_in": "r²SCAN", "starting_structure": "a calculated one from the Alexandria database"}, "ground_state": {"method": "r²SCAN", "program": "our DFT code", "energy_above_hull_meV_per_atom": 52, "magnetic_order": "none"}, "notes_on_the_results": {"notes": ["Within 1.5 eV of the Fermi level the density of states, per eV and atom and averaged over about 0.1 eV, is highest (0.45) at +0.50 eV. Within 1.5 eV of the Fermi level it is lowest (0.30) at +1.05 eV."]}, "run_times": {"this_property": ["Our DFT code, r²SCAN single point with density of states, 2 runs (18 atoms, 245 k-points, 1,521-point k-mesh for the density of states): 74 s to 2.2 min each on 16 vCPUs.", "Of these, the runs added for the analysis of the shells (methods run: r²SCAN) used 35 vCPU-minutes.", "Of these, the runs added for the analysis of the Fermi level (methods run: r²SCAN) used 20 vCPU-minutes.", "A calculation may also rest on runs that weren't added for it."]}}